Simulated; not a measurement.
{"formula": "Ca2B8O13(OH)2", "space_group": "P-1", "property": "band gap", "method": {"name": "HSE06, without phonons or spin–orbit coupling, but for the values that name the coupling", "program": "dft"}, "notes": ["HSE06's band edges were sought on its k-mesh, at points where the ground state's bands lie at or near their edges, and where its own levels pointed to a narrower gap. So a place that symmetry doesn't fix is usually taken from those bands, and is only rough.", "Coordinates of k are in the reciprocal axes of the conventional cell."], "structure": {"cell": {"a": 6.419, "b": 9.333, "c": 10.029, "alpha": 116.96, "beta": 90.79, "gamma": 99.08}, "sites": [["Ca", "2i", 0.0137, 0.176, 0.2196], ["Ca", "2i", 0.3262, 0.1833, 0.6699], ["H", "2i", 0.3265, 0.1421, 1.0036], ["H", "2i", 0.3393, 0.3616, 0.9911], ["B", "2i", 0.0682, 0.1921, 0.9218], ["B", "2i", 0.0811, 0.4036, 0.6272], ["B", "2i", 0.2286, 0.8278, 0.472], ["B", "2i", 0.247, 0.9411, 0.2798], ["B", "2i", 0.2653, 0.532, 0.3437], ["B", "2i", 0.2887, 0.7395, 0.0212], ["B", "2i", 0.4206, 0.6097, 0.7604], ["B", "2i", 0.4399, 0.8419, 0.6886], ["O", "2i", 0.0015, 0.2398, 0.5529], ["O", "2i", 0.0262, 0.9179, 0.2297], ["O", "2i", 0.0496, 0.4846, 0.3495], ["O", "2i", 0.0926, 0.7464, 0.9722], ["O", "2i", 0.1767, 0.0957, 0.9798], ["O", "2i", 0.2202, 0.3207, 0.9146], ["O", "2i", 0.2795, 0.9533, 0.4274], ["O", "2i", 0.2879, 0.4469, 0.6781], ["O", "2i", 0.2991, 0.908, 0.6356], ["O", "2i", 0.3387, 0.7236, 0.721], ["O", "2i", 0.3479, 0.1022, 0.2863], ["O", "2i", 0.3504, 0.6926, 0.3938], ["O", "2i", 0.3555, 0.8119, 0.1718], ["O", "2i", 0.3626, 0.4024, 0.2808], ["O", "2i", 0.4313, 0.6687, 0.923]], "relaxed_in": "r²SCAN", "starting_structure": "a measured one from the Crystallography Open Database"}, "values": {"band_gap_eV": 7.44, "gap_type": "indirect", "valence_top_at": "near k = (0.4, 0.25, 0)", "conduction_bottom_at": "Γ", "least_direct_gap_eV": 7.54, "least_direct_gap_at": "Γ", "band_gap_with_spin_orbit_eV": 7.44}, "ground_state": {"method": "r²SCAN", "program": "dft", "energy_above_hull_meV_per_atom": 0, "band_gap_eV": 6.2, "magnetic_order": "none"}, "notes_on_the_results": {"notes": ["Spin–orbit coupling doesn't change the gap in r²SCAN on this structure, and so is taken not to change HSE06's."], "on_the_method": {"known_error": "In our tests on 19 crystals other than halides to which it gave over 6 eV, HSE06 missed the measured gap, mostly an edge of absorption, by 0.65 eV on average, and was usually too narrow."}}, "run_times": {"this_property": ["HSE06 single point with band energies (54 atoms, 12 k-points, bands at 7 k-points): 37 s on 16 vCPUs (AMD EPYC).", "r²SCAN+SOC single point with band energies (54 atoms, 24 k-points, with a search for the band edges over many further k-points): 37 s on 16 vCPUs (AMD EPYC).", "Together these used 20 vCPU-minutes.", "Of these, the runs added for a study of the band edges with spin–orbit coupling (methods run: r²SCAN+SOC) used 9.9 vCPU-minutes.", "A calculation may also rest on runs that weren't added for it."]}}